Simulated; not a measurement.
{"formula": "SrB4O6F2", "space_group": "P-1", "property": "Seebeck coefficient against doping and temperature", "of": {"carriers": "electrons"}, "method": {"name": "Boltzmann equation at a constant relaxation time, on HSE06's bands with spin–orbit coupling, as our own script fitted them to its levels and r²SCAN's", "program": "The DFT code and BoltzTraP2 26.3.1", "known_error": "In our only tests with gaps over 1 eV in r²SCAN, on three oxides and TiCoSb, whose gaps reach 2.2 eV, it fell short of all 14 measured coefficients, typically by a third. Our checks add no k-points between the lines that a note describes, so a value can occasionally be off by several times what they show, above all where many bands cross near an edge, as in a supercell."}, "notes": ["Each mass is that of one parabolic band with as many electrons and the same conductivity or Seebeck coefficient.", "The values without an axis are for grains of all orientations side by side. In so low a symmetry the axes are the conductivity's principal ones, which are found anew at each doping and temperature.", "While one sign of carrier conducts, the coefficient depends on how the relaxation time changes with energy, and not on its length. The second set of values has scattering in proportion to the density of states, which in doped crystals missed measurements by more, nearly always falling short, and sometimes had the wrong sign.", "The highest power factor is sought among the dopings of 10¹⁷ to 10²¹ per cm³ that give the coefficient the carriers' own sign, and leave the Fermi level within 0.5 eV of the gap.", "Doping only moves the Fermi level in the static crystal's bands, which is crude at 10²¹ per cm³. Phonon drag and polarons are left out, and whether the crystal can be so doped or so heated isn't calculated.", "The remaining notes are on the crystal's structure and ground state.", "The gap in r²SCAN is typically 20 to 30% too narrow, by our tests."], "caution": "Some of these results are doubtful; see the notes after them.", "values": {"net_doping_per_cm3": [1e+18, 1e+19, 1e+20, 1e+21], "seebeck_coefficient_microvolt_per_K": {"300 K": [-438, -245, -87, null], "600 K": [-528, -332, -150, null], "900 K": [-581, -384, -196, null]}, "seebeck_coefficient_with_scattering_by_density_of_states_microvolt_per_K": {"300 K": [-393, -203, -59, null], "600 K": [-482, -286, -112, null], "900 K": [-533, -336, -152, null]}, "seebeck_coefficient_by_axis_microvolt_per_K": {"best conducting": {"300 K": [-438, -245, -87, null], "600 K": [-529, -333, -152, null], "900 K": [-583, -386, -197, null]}, "second": {"300 K": [-438, -244, -86, null], "600 K": [-528, -331, -150, null], "900 K": [-580, -383, -194, null]}, "third": {"300 K": [-438, -244, -86, null], "600 K": [-527, -331, -149, null], "900 K": [-580, -382, -194, null]}}, "conductivity_over_relaxation_time_1e18_per_ohm_m_s": {"300 K": [0.043, 0.43, 4.2, null], "600 K": [0.042, 0.42, 4.2, null], "900 K": [0.041, 0.41, 4.1, null]}, "conductivity_over_relaxation_time_by_axis_1e18_per_ohm_m_s": {"best conducting": {"300 K": [0.054, 0.54, 5.3, null], "600 K": [0.053, 0.53, 5.2, null], "900 K": [0.052, 0.52, 5.2, null]}, "second": {"300 K": [0.039, 0.39, 3.8, null], "600 K": [0.038, 0.38, 3.7, null], "900 K": [0.037, 0.37, 3.6, null]}, "third": {"300 K": [0.037, 0.37, 3.6, null], "600 K": [0.036, 0.36, 3.6, null], "900 K": [0.035, 0.35, 3.5, null]}}, "fermi_level_above_the_conduction_band_bottom_eV": {"300 K": [-0.07, 0.0, 0.11, null], "600 K": [-0.19, -0.06, 0.09, null], "900 K": [-0.33, -0.15, 0.06, null]}, "conductivity_mass_in_electron_masses": {"300 K": [0.65, 0.65, 0.67, null], "600 K": [0.66, 0.67, 0.68, null], "900 K": [0.68, 0.68, 0.69, null]}, "seebeck_mass_in_electron_masses": {"300 K": [0.65, 0.65, 0.66, null], "600 K": [0.65, 0.66, 0.66, null], "900 K": [0.66, 0.66, 0.66, null]}, "highest_power_factor_over_relaxation_time_1e10_W_per_m_K2_s": {"300 K": 3.4, "600 K": 9.5, "900 K": 17}, "doping_at_that_power_factor_per_cm3": {"300 K": 4e+19, "600 K": 1e+20, "900 K": 2e+20}, "seebeck_coefficient_at_that_power_factor_microvolt_per_K": {"300 K": -134, "600 K": -132, "900 K": -136}, "gap_of_these_bands_eV": 7.77}, "structure": {"cell": {"a": 6.485, "b": 6.56, "c": 9.236, "alpha": 68.4, "beta": 77.26, "gamma": 60.6}, "sites": [["Sr", "2i", 0.2064, 0.1218, 0.2667], ["B", "2i", 0.1245, 0.2281, 0.7298], ["B", "2i", 0.3178, 0.5959, 0.2801], ["B", "2i", 0.2897, 0.4318, 0.8282], ["B", "2i", 0.3492, 0.8073, 0.6997], ["O", "2i", 0.0837, 0.762, 0.2966], ["O", "2i", 0.1142, 0.4238, 0.7556], ["O", "2i", 0.2243, 0.6831, 0.8093], ["O", "2i", 0.3286, 0.0196, 0.7294], ["O", "2i", 0.3937, 0.3515, 0.3146], ["O", "2i", 0.4688, 0.6987, 0.2307], ["F", "2i", 0.2545, 0.892, 0.5452], ["F", "2i", 0.279, 0.3021, -0.008]], "relaxed_in": "r²SCAN", "starting_structure": "a calculated one from the Open Quantum Materials Database"}, "ground_state": {"method": "r²SCAN", "program": "dft", "energy_above_hull_meV_per_atom": 4, "magnetic_order": "none"}, "notes_on_the_results": {"notes": ["The bands are r²SCAN's, corrected by a fit to HSE06's own levels at 40 k-points. Near the edges the fit misses a point that is left out of it by about 1 meV, on average.", "The bands have a gap of 7.77 eV, against a gap of 6.56 eV in r²SCAN with spin–orbit coupling.", "Within 0.3 eV of their bottom, the conduction bands have minima at Γ (one valley).", "The sums count the calculated bands' states within 1.2 eV of the band edges, with BoltzTraP2's limit on the Fermi function's argument (fd._FD_XMAX) set to 60. For the second set, our script finds the mean squared velocity at each energy in bins of 0.005 meV, on up to eight randomly shifted k-meshes.", "BoltzTraP2 interpolated the bands from 772 k-points that symmetry leaves distinct, and misses further points near the edges by about 1 meV. The crystal's lattice planes lie up to 8.6 Å apart, so each k-point near a band edge was put on a line of 16 across the zone, at right angles to those planes. As a check, the sums were repeated with lines of half as many, and with a Fourier series that is smoother from one line to the next, each time with other random shifts. That changes the given tables of Seebeck coefficients and conductivities by 5% or less, with a coefficient's size taken as at least 86 μV/K and at most 500.", "A null Seebeck coefficient at one doping is where the Fermi level would lie over 0.5 eV beyond the gap, which wasn't calculated."]}, "run_times": {"this_property": ["r²SCAN+SOC single point with band energies, 5 runs (26 atoms, 32 k-points): from 21 s (bands at 10 k-points) to 54 s (bands at 74 k-points) on 16 vCPUs (AMD EPYC), summing to 3.2 min.", "Gaussian-process model of a hybrid's correction to the bands, 3 runs: 2 s each on 4 vCPUs (AMD EPYC), summing to 6 s.", "HSE06+SOC single point with band energies, 3 runs (26 atoms, 18 k-points, light settings): from 60 s (bands at 9 k-points) to 71 s (bands at 12 k-points) on 32 vCPUs (AMD EPYC), summing to 3.3 min.", "r²SCAN+SOC single point with band energies, 6 runs (26 atoms, 32 k-points): from 96 s (bands at 96 k-points) to 4.7 min (bands at 95 k-points) on 16 vCPUs (Intel Xeon), summing to 19 min.", "BoltzTraP2, band interpolation and Boltzmann transport, 3 runs (26 atoms, 14 bands): from 33 s (772 irreducible k-points) to 34 s (536 irreducible k-points) on 4 vCPUs (AMD EPYC), summing to 1.7 min.", "BoltzTraP2, band interpolation and search for valleys (26 atoms, 14 bands, 207 irreducible k-points): 4 s on 4 vCPUs (AMD EPYC).", "Together these used 7.9 vCPU-hours."]}}